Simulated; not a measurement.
{"formula": "Hf3Re2Tl", "space_group": "P4/mmm", "property": "relaxed structure and formation energy", "method": {"name": "r²SCAN", "program": "dft", "known_error": "On alloys and other crystals with few anions or none in our tests, it missed measured formation enthalpies by 0.05 eV per atom and volumes by 1.5% on average. Its competing phases and elements may have used any of our builds. Put on one zero, their energies agreed within 0.13 meV per atom in nine of ten, but about one magnetic run in fifty ended in another state."}, "notes": ["A learned potential took the relaxation's first steps, and DFT finished it. No distortion of lower symmetry was looked for, except any that an order of spins or orbitals brings, so the crystal may be unstable against one.", "The values with spin–orbit coupling rest on a further run, with no atom moved. All the others leave it out.", "The hull is built from a list of measured and predicted phases of these elements, in the same method. Most of those were relaxed by a learned potential and then loosely by DFT, which in a few left the potential's cell as it was.", "In our tests the cohesive energies of 22 transition metals missed by 0.4 eV per atom on average, and a compound carries its elements' errors in proportion.", "Without spin–orbit coupling, which lowers free atoms of Tl, Pb, Bi and Po, the cohesive energy is too high.", "The states at the Fermi level are averaged over about 0.1 eV.", "A label such as Hf1 counts that element's sites, in the structure's order.", "The formation energy is relative to hcp Hf, hcp Re and hcp Tl.", "Our list of phases has no other structure of this formula, so none was compared."], "values": {"formation_energy_eV_per_atom": -0.296, "energy_above_hull_meV_per_atom": 0, "cohesive_energy_eV_per_atom": 6.34, "band_gap_eV": 0.0, "states_at_fermi_level_per_eV_per_atom": 0.41, "unenhanced_sommerfeld_coefficient_mJ_per_K2_per_mol_of_atoms": 0.97, "density_g_per_cm3": 16.13, "volume_Å3_per_atom": 19.08, "magnetic_order": "none", "formation_energy_with_spin_orbit_eV_per_atom": -0.303, "band_gap_with_spin_orbit_eV": 0.0, "states_at_fermi_level_with_spin_orbit_per_eV_per_atom": 0.46, "dimensions_of_bonding": 3, "is_polar": false, "nearest_neighbours_Å": {"Hf–Re": 2.78, "Hf–Tl": 3.09}, "neighbours": {"Hf1": "8 Re at 2.90 Å and 6 Hf (2 at 3.11 and 4 at 3.35 Å)", "Hf2": "4 Re at 2.78 Å, 4 Tl at 3.09 Å and 5 Hf (1 at 3.11 and 4 at 3.35 Å)", "Re": "8 Hf (4 at 2.78 and 4 at 2.90 Å), 5 Re (1 at 3.34 and 4 at 3.35 Å) and 1 Tl at 3.43 Å", "Tl": "8 Hf at 3.09 Å, 4 Tl at 3.35 Å and 2 Re at 3.43 Å"}, "lowest_mixture_of_other_formulas": [{"formula": "Hf3Re", "space_group": "Immm", "share_of_atoms": 0.533, "formation_energy_eV_per_atom": -0.222, "structure_is_from": "Alexandria"}, {"formula": "HfRe2", "space_group": "P6_3/mmc", "share_of_atoms": 0.3, "formation_energy_eV_per_atom": -0.443, "structure_is_from": "the Materials Project"}, {"formula": "Tl", "share_of_atoms": 0.167}], "energy_above_that_mixture_meV_per_atom": -44}, "structure": {"cell": {"a": 3.351, "c": 10.196}, "sites": [["Hf", "1a", 0, 0, 0], ["Hf", "2g", 0, 0, 0.3054], ["Re", "2h", 0.5, 0.5, 0.1637], ["Tl", "1d", 0.5, 0.5, 0.5]], "relaxed_in": "r²SCAN", "before_relaxation": {"source": "a calculated one from the Alexandria database", "space_group": "P4/mmm", "cell": {"a": 3.35, "c": 10.322}, "sites": [["Hf", "1a", 0, 0, 0], ["Hf", "2g", 0, 0, 0.304], ["Re", "2h", 0.5, 0.5, 0.1618], ["Tl", "1d", 0.5, 0.5, 0.5]]}}, "notes_on_the_results": {"notes": ["No lower state came from starting with parallel spins."]}, "run_times": {"relaxation_and_ground_state": ["The learned potential PET-MAD, first guess at the structure, which DFT may not use (6 atoms): 10 s on 4 vCPUs (Intel Xeon).", "r²SCAN single point, 5 runs (6 atoms): from 4 s (100 k-points, spin-polarised) to 8 s (768 k-points) on 4 vCPUs (AMD EPYC), summing to 31 s.", "r²SCAN relaxation (6 atoms, 324 k-points, 7 steps): 12 s on 4 vCPUs (AMD EPYC).", "r²SCAN single point with band energies (6 atoms, 392 k-points, bands at 196 k-points): 12 s on 4 vCPUs (AMD EPYC).", "r²SCAN single point with density of states (6 atoms, 144 k-points, 1,152-point k-mesh for the density of states): 8 s on 4 vCPUs (AMD EPYC).", "r²SCAN+SOC single point with density of states (6 atoms, 144 k-points, 1,152-point k-mesh for the density of states): 10 s on 16 vCPUs (AMD EPYC).", "Together these used 7.5 vCPU-minutes."]}}